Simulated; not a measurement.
{"formula": "ZrTi3N4", "space_group": "Pm-3m", "property": "electron–phonon coupling and superconductivity", "method": {"name": "Harmonic phonons and their coupling to the electrons by linear response in r²SCAN, without spin–orbit coupling, and then the isotropic Eliashberg equations, with an assumed μ* of 0.13, the conventional value (arXiv:cond-mat/9604124), which we take at the phonons' root mean square energy", "program": "dft", "known_error": "In our tests on 39 superconductors it gave 0.3 to 5.5 times the measured transition temperature, and typically 1.3 times, on 20 its λ was typically 1.5 times the value inferred from experiment, and a few metals that hardly superconduct, or don't, got transitions of up to 12 K."}, "notes": ["The mesh of phonons stands for a supercell 13 Å wide. The electrons' smearing of 0.4 eV, with which the phonons were calculated, can hide a weak charge-density wave.", "Our own script gets the gap at 0 K, which is Δ and not 2Δ, from the isotropic transition by Mitrović's fit, the coherence length from that gap, and the penetration depth from λ and the plasma energy, as means over directions for a crystal without defects."], "caution": "Some of these results are doubtful; see the notes after them.", "values": {"electron_phonon_coupling_lambda": 0.9, "lambda_by_the_element_that_moves": {"Zr": 0.13, "Ti": 0.56, "N": 0.21}, "three_lowest_branches_share_of_lambda_percent": 37, "most_strongly_coupled_share_of_the_zone_that_gives_half_of_lambda_percent": 37, "superconducting_temperature_K": 15, "superconducting_temperature_at_other_mu_star_K": {"0.10": 18, "0.16": 12}, "superconducting_temperature_anisotropic_K": 15, "superconducting_temperature_by_mcmillans_formula_K": 16, "superconducting_temperature_by_allen_and_dynes_formula_K": 17, "superconducting_gap_meV": 2.4, "gap_spread_percent": 31, "london_penetration_depth_nm": 36, "coherence_length_nm": 33, "sommerfeld_coefficient_with_phonon_enhancement_mJ_per_K2_per_mol_of_formula_units": 15, "states_of_both_spins_at_fermi_level_per_eV_per_atom": 0.42, "plasma_energy_eV": 7.6, "root_mean_square_fermi_speed_1e6_m_per_s": 0.73, "coupling_weighted_logarithmic_mean_phonon_energy_meV": 27, "coupling_weighted_root_mean_square_phonon_energy_meV": 36, "lambda_times_mean_square_phonon_energy_meV2": 1200, "phonon_energy_below_which_half_of_lambda_lies_meV": 24, "highest_phonon_energy_meV": 90}, "structure": {"cell": {"a": 4.343}, "sites": [["Zr", "1a", 0, 0, 0], ["Ti", "3c", 0, 0.5, 0.5], ["N", "1b", 0.5, 0.5, 0.5], ["N", "3d", 0.5, 0, 0]], "relaxed_in": "r²SCAN", "starting_structure": "an ordered model of a disordered alloy, made by putting other elements into a structure from the Materials Project or the Crystallography Open Database and relaxing it with the learned potential PET-OMat"}, "ground_state": {"method": "r²SCAN", "program": "dft", "energy_above_hull_meV_per_atom": 74, "magnetic_order": "none"}, "notes_on_the_results": {"notes": ["The anisotropic transition temperature is from equations that let the gap vary over the Fermi surface, and follow the density of states away from the Fermi level. At a quarter of that temperature, the middle 90% of the states at the Fermi level have gaps of 2.03 to 2.78 meV, a spread of 31% of their mean.", "With an eighth of the points on the mesh for the Fermi surface, λ comes out 3% lower, and the transition 0.9 K lower. The full mesh's density of states is within 3% of the converged one. The phonons' own mesh wasn't refined. The phonons were calculated directly at none of the wavevectors that would double the primitive cell, so an instability there could be missed."]}, "run_times": {"this_property": ["r²SCAN single point, 2 runs (8 atoms): 5 s (108 k-points) and 6 s (1,024 k-points) on 4 vCPUs (AMD EPYC).", "r²SCAN relaxation (8 atoms, 500 k-points, 4 steps): 7 s on 4 vCPUs (AMD EPYC).", "r²SCAN DFPT electron–phonon coupling with its ground state, Boltzmann resistivity and Eliashberg equations (8 atoms, 9×9×9 k-mesh, 3×3×3 q-mesh, 20×20×20 fine k- and q-mesh): 23 min on 60 vCPUs (Intel Xeon).", "Together these used 23 vCPU-hours."]}}